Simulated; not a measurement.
{"film": "amorphous In–Ga–Zn oxide (In:Ga:Zn = 5:1:3)", "defect": "an oxygen vacancy", "method": "Plane-wave PAW DFT in VASP 6.6.1, with the potentials In_d, Ga_d_GW, Zn, O and H, at 450 eV, in a periodic amorphous cell of about 72 metal atoms, made self-consistent at the one k-point (¼, ¼, ¼). Each run begins with a rough one in PBEsol, which in a charged cell gives a BRMIX warning, as it starts from neutral atoms. Every run is a single point at a structure that r²SCAN relaxed in our DFT code, in a cell that a learned potential had quenched. A defect's structure is a minimum from a search about one site. It needn't be the lowest there, nor its charge the stable one. The cell has one defect for about 100 O, and a uniform background cancels any charge. Its O are matched to the perfect film's by the least movement, which also names any vacant site, and a distance from the defect is from the nearest of that site and its H. r²SCAN and LAK are meta-GGAs, and HSE06 is a screened hybrid. A quadrupole coupling, as NMR sees it, is C_Q = eQV_zz/h, where V_zz is the largest principal value in size of the electric field gradient at the nucleus, with the atoms at rest and no spin. η is that tensor's asymmetry, from 0 to 1, and near 1 the sign of C_Q means little. Q is 2.85783 for ²H, −25.58 for ¹⁷O, 772 for ¹¹⁵In, 107 for ⁷¹Ga and 122 for ⁶⁷Zn, in mb (Pyykkö, Mol. Phys. 116, 1328, 2018), the last good to 8%. The cores are frozen, so their polarisation is left out. The atoms described are any H, any hydroxyl's O, the nearest metal to any H on metal and, where electrons are trapped, the nearby metal or pair of metals whose spheres gain most s electrons in r²SCAN. Beside an H, those must also match the metals that hold the electrons in our DFT code. If that leaves no O or no metal, the most changed one is added, which is that within 4 Å whose 1s level the defect moves most, up or down. In, Ga and Zn count as bonded to O within 2.65, 2.35 and 2.5 Å, and to H within 2.45, 2.2 and 2.25, and H to O within 1.3.", "film's_making": "The film is modelled by 6 cubic, periodic and stoichiometric cells of 168 atoms, with no surface and no hydrogen of their own. A learned potential cooled each from a melt, at 10 K/ps from 1,900 to 700 K, at no pressure. 2 more of this film's cells were dropped for beginning to crystallise. r²SCAN relaxed the cells to zero pressure, though a cube keeps a shear stress of about 1 GPa, and aged them: it put a vacancy (neutral, and +2) or a proton at each O, or a hydride beside each metal atom, relaxed, undid that and relaxed again, and kept any form that was over 0.04 eV lower with no O–O or metal–metal bond. A wider search can still find lower ones. A sputtered or ALD film isn't made so, and its structure may differ.", "known_errors": "Against PySCF's r²SCAN with all electrons in 11 small molecules, the gradients at In, Ga and Zn were on average 10 to 12% too small with the usual potentials, and 2 to 4% with semicore ones, which free the next s and p shells. With either they were about 4% too small at O, and 3% too large at H. In four cells of amorphous InGaZnO₄, semicore potentials raised In's by 10%, Ga's by 9% and Zn's by 4%. No value here is corrected for that. In five defects' cells with the usual potentials, a cutoff of 600 eV or four k-points moved an element's in r²SCAN by under 1% on average. No larger cell was tried, and no second code has repeated a film.", "lab_check": "Against seven measured couplings of Zn, Ga and O in crystalline oxides and hydroxides, r²SCAN's median miss was 20%, which misses our bar of 15%, LAK's 20% and HSE06's 18%. r²SCAN's were 20 to 26% too small at three Ga, 43% at the one Zn, and up to 17% too large at three O. With semicore potentials, which we tried afterwards, its median miss was 18%. We found none at In or H, or in a film.", "series": "Quadrupole couplings: oxygen vacancies in amorphous In–Ga–Zn oxide (In:Ga:Zn = 5:1:3)", "cell": {"name": "cell 2, site 113", "atoms_with_no_defect": "In40 Ga8 Zn24 O96", "side_Å": 12.97, "film's_density_g/cm³": 6.31}, "charge": "0", "metals_about_the_vacant_site_in_the_perfect_film": "In2GaZn", "atoms_within_4_Å_of_the_defect_or_described_below,_by_their_numbers_in_this_cell,_xyz_in_Å": "the vacant site: 0.00 0.00 0.00; Ga 45: 0.95 -1.40 -0.23; Zn 48: -0.38 -0.58 1.57; In 7: 0.90 2.17 -0.83; O 131: -2.08 0.45 1.53; O 151: 1.18 -1.43 -2.07; O 108: -0.76 2.82 0.27; O 159: 2.33 1.75 0.69; In 39: -2.52 1.65 -0.25; O 114: 0.35 0.91 2.87; O 72: -0.16 1.45 -2.69; O 124: 2.78 -1.30 0.33; O 89: 2.52 1.06 -1.83; O 80: 0.86 -3.31 0.05; O 129: -0.70 -2.17 2.66; Ga 41: 2.06 1.53 2.43; Zn 56: 1.34 0.15 -3.28; In 5: -1.40 2.24 2.42; O 99: -3.65 -0.14 -0.52; Ga 47: 3.64 -0.12 -0.79; Zn 70: -1.59 0.24 -3.58; Zn 54: -0.18 -2.38 -3.19", "about_this_form": ["In r²SCAN this form's highest filled level lies 0.3 to 0.7 eV under the conduction edge. "], "nuclei": [{"nucleus": "¹⁷O of atom 124", "is": "the most changed O within 4 Å", "neighbours_(and_how_many_O_each_metal_has)": "Ga at 1.84 Å (4 O), Ga at 1.91 Å (3 O), In at 2.16 Å (6 O)", "from_the_defect_Å": 3.09, "in_the_perfect_film": "Ga at 1.85 Å (4 O), Ga at 1.86 Å (4 O), In at 2.20 Å (6 O)", "moved_from_there_Å": 0.09, "in_the_perfect_film_in_r²SCAN": {"C_Q_MHz": 4.87, "η": 0.2}, "C_Q_MHz": {"r²SCAN": 4.98, "LAK": 4.71, "HSE06": 5.15}, "η": {"r²SCAN": 0.46, "LAK": 0.45, "HSE06": 0.51}}, {"nucleus": "⁷¹Ga of atom 45", "is": "a metal with a share of the trapped electrons", "neighbours": "O at 1.86, 1.91 and 1.94 Å; nearest metal Zn at 2.38 Å", "from_the_defect_Å": 1.71, "in_the_perfect_film": "O at 1.80, 1.84, 1.86 and 1.86 Å; nearest metal Zn at 2.99 Å", "moved_from_there_Å": 0.25, "s_electrons_gained_in_r²SCAN": 0.11, "in_the_perfect_film_in_r²SCAN": {"C_Q_MHz": 12.8, "η": 0.04}, "C_Q_MHz": {"r²SCAN": -26.4, "LAK": -27.7, "HSE06": -28.0}, "η": {"r²SCAN": 0.41, "LAK": 0.4, "HSE06": 0.41}}, {"nucleus": "⁶⁷Zn of atom 48", "is": "a metal with a share of the trapped electrons", "neighbours": "O at 1.95, 1.98 and 2.11 Å; nearest metal Ga at 2.38 Å", "from_the_defect_Å": 1.71, "in_the_perfect_film": "O at 1.87, 2.00, 2.00 and 2.00 Å; nearest metal Ga at 2.99 Å", "moved_from_there_Å": 0.37, "s_electrons_gained_in_r²SCAN": 0.07, "in_the_perfect_film_in_r²SCAN": {"C_Q_MHz": -21.9, "η": 0.43}, "C_Q_MHz": {"r²SCAN": 19.7, "LAK": 20.4, "HSE06": 20.9}, "η": {"r²SCAN": 0.38, "LAK": 0.43, "HSE06": 0.46}}], "other_atoms_within_4_Å": {"columns": "the atom (and its neighbours), its distance from the defect in Å, C_Q in MHz in the perfect film in r²SCAN, the same here in r²SCAN, LAK and HSE06, and η here in r²SCAN", "rows": ["In 7 (5 O, was 6 O) 2.49 -178 -153 -151 -161 0.73", "O 131 (In3Zn) 2.62 -2.31 -2.10 -1.99 -2.30 0.94", "O 151 (InGaZn2) 2.78 -2.49 -2.84 -2.69 -2.89 0.42", "O 108 (In4) 2.93 3.05 1.94 1.80 2.08 0.68", "O 159 (InGaZn) 2.99 4.65 4.86 4.59 5.02 0.55", "In 39 (5 O, was 6 O) 3.02 281 390 386 410 0.47", "O 114 (In2GaZn) 3.03 1.92 1.82 1.71 2.00 0.57", "O 72 (In2Zn2, was In3Zn2) 3.06 1.32 2.50 2.20 2.74 0.70", "O 89 (In2GaZn) 3.29 -2.70 -2.95 -2.90 -3.03 0.63", "O 80 (In3Ga) 3.43 3.06 2.30 2.13 2.43 0.56", "O 129 (In2Zn2) 3.50 -2.23 -0.93 -0.89 -0.96 0.77", "Ga 41 (4 O) 3.53 -17.7 -19.6 -19.6 -20.5 0.60", "Zn 56 (5 O) 3.55 -12.1 -11.9 -12.1 -12.6 0.60", "In 5 (6 O) 3.58 -253 -279 -277 -293 0.42", "O 99 (In2Ga) 3.68 4.79 4.89 4.40 5.18 0.46", "Ga 47 (4 O) 3.72 -10.9 10.5 10.5 10.8 0.73", "Zn 70 (4 O) 3.92 -19.7 20.6 21.0 21.2 0.82", "Zn 54 (4 O, was 5 O) 3.99 16.1 18.8 19.0 19.2 0.25"]}, "run_times": ["r²SCAN ground state, with core levels and field gradients, in VASP, 2 runs (167 to 168 atoms): 593 to 703 s each on 16 vCPUs (Intel Xeon).", "LAK ground state, with core levels and field gradients, in VASP (167 atoms): 982 s on 16 vCPUs (Intel Xeon).", "HSE06 ground state, with core levels and field gradients, in VASP (167 atoms): 3,725 s on 16 vCPUs (AMD EPYC)."]}